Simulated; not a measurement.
{"formula": "Mg8CoSn2", "space_group": "C2/m", "property": "magnetic ground state among collinear orders", "method": {"name": "r²SCAN", "program": "dft", "known_error": "On metals of V to Ni other than oxides and halides in our tests, it told rightly whether a magnet has a net moment or is an antiferromagnet in 82 of 96, made strong magnets' net moments 14% too large on average, and gave moments to 13 of 22 that have no magnetic order. Its competing phases and elements may have used any of our builds. Put on one zero, their energies agreed within 0.13 meV per atom in nine of ten, but about one magnetic run in fifty ended in another state."}, "notes": ["The moments are spins alone, and a site's is that within a sphere whose radius is about 0.4 of its atom's shortest bond.", "The values with spin–orbit coupling rest on a further run, with no atom moved and the spins started along c. All the others leave it out.", "r²SCAN puts the magnetic metals Cr, Fe and Co too low in energy beside many of their compounds, so one that has been made can seem unstable, most of all where that element is among its competing phases.", "Plain r²SCAN's moments in the antiferromagnetic metals that we tested were about right where the measured ones are large, but 1 to 2 μB too high where those are about 2 μB or less. Plain r²SCAN also gives moments, small or large, to many metals that have no magnetic order."], "caution": "Some of these results are doubtful; see the notes after them.", "structure": {"cell": {"a": 15.946, "b": 4.78, "c": 6.797, "beta": 114.95}, "sites": [["Mg", "4i", 0.1281, 0, 0.388], ["Mg", "4i", 0.1343, 0, 0.8844], ["Mg", "4i", 0.3203, 0, 0.8117], ["Mg", "4i", 0.4976, 0, 0.2236], ["Co", "2a", 0, 0, 0], ["Sn", "4i", 0.3199, 0, 0.3206]], "relaxed_in": "r²SCAN", "starting_structure": "a calculated one from the Alexandria database"}, "values": {"magnetic_order": "antiferromagnetic", "kind_of_order_is_decided_in_this_method": true, "net_moment_μB_per_formula_unit": 0.0, "site_moments_μB": {"Co": [1.47, -1.47]}, "with_spin_orbit": {"sizes_of_spin_moments_μB": {"Co": 1.42}}, "without_it_on_the_same_k_points": {"sizes_of_spin_moments_μB": {"Co": 1.42}}, "list_of_orders": [{"order": "the ground state's order (spins opposed in all of the Co–Co pairs at 4.80 Å, none at 6.77 Å and half at 8.35 Å)", "energy_meV_per_magnetic_atom": -67}, {"order": "spins opposed in all of the Co–Co pairs at 4.80 Å, all at 6.77 Å and half at 8.35 Å", "energy_meV_per_magnetic_atom": -63}, {"order": "spins opposed in none of the Co–Co pairs at 4.80 Å, none at 6.77 Å and all at 8.35 Å", "energy_meV_per_magnetic_atom": -11.2}, {"order": "spins opposed in none of the Co–Co pairs at 4.80 Å, all at 6.77 Å and half at 8.35 Å", "energy_meV_per_magnetic_atom": -4.5}, {"order": "parallel spins", "energy_meV_per_magnetic_atom": 0}]}, "ground_state": {"method": "r²SCAN", "program": "dft", "energy_above_hull_meV_per_atom": 113}, "notes_on_the_results": {"notes": ["By their coarse meshes of k-points, the list's energies can be several meV off.", "Spins are opposed in all of the Co–Co pairs at 4.78 Å and in none at 6.80 Å. The spins form alternating (110) layers, 4.5 Å apart.", "This is the lowest state found from six collinear starts. The list's distances and energies, per Co, are from rougher runs with fewer k-points, on the structure relaxed from parallel spins. With the two compared states relaxed and with the full k-points, this state lies 71 meV per Co below parallel spins. The list leaves out the state without moments, which lies at +116."]}}